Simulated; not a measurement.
{"title": "Infrared bands before and after a step. Ge₂H₆(g) → GeH₃* + GeH₃*, at the two atoms of one dimer (bare Ge and bare Ge) on otherwise H-covered Si(001)-2×1", "sort": "dissociative adsorption", "process": "epitaxy on Si from the vapour, or its doping, pretreatment or contamination", "equation": "Ge₂H₆(g) → GeH₃* + GeH₃*", "surface": "H-covered Si(001)-2×1: rows of dimers, eight to a cell. Each dangling bond bears H, except at the reacting site. The site is the two atoms of one dimer (Ge and Ge), which are bare. What it costs to uncover a site isn't counted. In the equation, * marks a group on the surface.", "molecules": ["digermane"], "series": [{"series": "dissociative adsorption, as the site's atoms change (reaction: Ge₂H₆(g) → GeH₃* + GeH₃*; crystal: Si; face: (001)-2×1; cover of the other sites: H; site: the two atoms of one dimer)", "what_changes": "the site's atoms", "here": "at the two atoms of one dimer (bare Ge and bare Ge)"}, {"series": "dissociative adsorption, as the reaction changes (crystal: Si; face: (001)-2×1; cover of the other sites: H; at the two atoms of one dimer (bare Ge and bare Ge))", "what_changes": "the reaction", "here": "Ge₂H₆(g) → GeH₃* + GeH₃*"}, {"series": "dissociative adsorption, as the crystal changes (reaction: Ge₂H₆(g) → GeH₃* + GeH₃*; face: (001)-2×1; cover of the other sites: H; strain: that of growth on Si; at the two atoms of one dimer (bare Ge and bare Ge))", "what_changes": "the crystal", "here": "Si"}, {"series": "dissociative adsorption, as the face changes (reaction: Ge₂H₆(g) → GeH₃* + GeH₃*; crystal: Si; cover of the other sites: H; site's atoms: Ge and Ge)", "what_changes": "the face", "here": "(001)-2×1, at the two atoms of one dimer (bare Ge and bare Ge)"}, {"series": "dissociative adsorption, as the site changes (reaction: Ge₂H₆(g) → GeH₃* + GeH₃*; crystal: Si; face: (001)-2×1; cover of the other sites: H; site's atoms: Ge and Ge)", "what_changes": "the site", "here": "at the two atoms of one dimer (bare Ge and bare Ge)"}], "method": {"structures": "The slab has 7 atomic layers, and was built at the bulk's r²SCAN+rVV10 lattice constants. Its lowest two layers are held, as is the underside's ending of H. The top's reconstruction and cover were chosen, and weren't tested against others. A learned potential (or in a few steps a rule) proposed the step's product, and r²SCAN+rVV10 in our DFT code relaxed it and the surface before the step. Lower forms may exist. The group at Ge159 after the step was first turned by half a turn about its bond to Ge11, from the top of its torsion. The periodic cell is 15.37 by 15.37 Å at 90°, with about 10 Å of vacuum along z. For this record each method relaxed all but the 64 held atoms again, in that same cell, by our quasi-Newton optimiser on VASP's forces, to 0.015 eV/Å unless a doubt says otherwise.", "dft": "Plane-wave PAW DFT in VASP 6.6.1, with a cutoff of 520 eV, the single k-point (0.25, 0.25), Gaussian smearing of 0.02 eV, a dipole correction, and no spin unless a note says so. A value is r²SCAN+rVV10's unless it names another method.", "vibrations": "Each method's force constants are from central differences of its forces, at ±0.03 Å, or ±0.015 Å for an H on C, N, O, F or another H. Only the atoms whose positions are listed move: the added and the reacting groups, some other groups whose bond to H the step stretches, shortens or turns, and some of the atoms that hold them. The others are held in place, and atoms that a translation of the slab relates share their constants.", "bands": "A band gathers nearby modes with one assignment, and gives their summed intensity and their mean wavenumber, weighted by the intensities of r²SCAN+rVV10's modes. Another method's modes, and those with every moving H replaced by D, are matched by overlap, and left out where that is poor. Modes under 300 cm⁻¹ aren't given, nor the slab's own, nor most that are dark because like groups move out of phase. A band's coupling is the kinetic energy that the held neighbours would have as free masses, as a share of its own. It's stated from 4%, where the band is less sure, and the band is left out from 8%, or from 30% for a ligand's own motion. Some that are given still lie among the slab's own phonons, and would mix with them.", "assignments": "Our code makes the assignments, by each bond's share of the potential energy and the bends' kinetic energies. Shares are rough for bends, and for bonds in a ring or a bridge, so a name with a share under half is unsure too. “On” lists a group's bonded neighbours, and a dash says nothing of a bond's order. Symmetric and antisymmetric compare a bridge's bonds to like atoms, and otherwise the like bonds of the atom that is named first. A force constant is the Cartesian one between the bond's two atoms, along the bond, and not a valence one.", "intensities": "An intensity is the usual double-harmonic one, per mole of cells, for only the named directions of the field. The normal one is from the slope of the whole cell's dipole, so it includes the slab's screening, and is that for a field in the vacuum. That slope is found from the forces in fields of ±0.1 V/Å. The in-plane one sums both directions, from PBEsol's Born charges by perturbation theory, with no dipole correction. These are rough on so few k-points, and what their sum misses zero by is taken off the slab's own heavy atoms.", "anharmonicity": "“With anharmonicity” is an estimate for stretches of H, which takes each bond as a Morse oscillator whose exponent is from DFT's forces at ±0.06 Å, with one exponent for all of a carbon's H. It's rough for hydrogen-bonded groups."}, "known_errors": ["Against 31 measured bands of groups on semiconductors, r²SCAN+rVV10's wavenumbers (with anharmonicity for stretches of H, and otherwise harmonic) are a median 0.6% off, or 12 cm⁻¹, with 12 too high. 30 are within 6%, and the worst is 7% off. Of 23 differences of 20 cm⁻¹ or more between like bands, 23 have the right sign, and their median error is 30%. That passed our marks, which were a median of 2.5%, nine in ten within 6%, four signs in five, and differences to 50%.", "Intensities weren't checked on surfaces. In 21 measured bands of 8 small gases, r²SCAN+rVV10's are a median 18% off, and lie between 0.7 and 1.6 times the measured ones, which are themselves unsure by 10 to 20%.", "On 10 structures, letting one more shell of atoms move moved the bands above 1200 cm⁻¹ by a median of under 0.1% (at most 0.9%), and moved or split the lower ones by a median 0.7% (at most 7.4%). The former's intensities of over 10 km/mol changed by a median of under 1% (at most 87%).", "On 10 structures, a cutoff of 800 eV with finer grids (or on a metal a finer k-mesh and semicore shells) moved the bands above 1200 cm⁻¹ by a median 0.4% (at most 0.9%), and moved or split the lower ones by a median 0.2% (at most 2.1%). The former's intensities of over 10 km/mol changed by a median 3% (at most 25%).", "Wavenumbers are unscaled, and are for this one structure at rest, with its periodic images moving in phase. Overtones, Fermi resonances, line widths, temperature, other conformers and sites, and coupling to groups that are held are all left out."], "after_the_step": {"moving_atoms": "Ge₄H₆", "modes_given": "16 of 30", "bands": [{"assignment": "antisymmetric Ge–H stretch of GeH₃ on Ge", "at": "Ge159 Ge160", "modes": 4, "harmonic_per_cm": {"r²SCAN+rVV10": 2145, "rev-vdW-DF2": 2067, "PBEsol": 2086}, "range_per_cm": [2141, 2147], "with_anharmonicity_per_cm": 2068, "harmonic_with_D_per_cm": 1529, "normal_intensity_km_per_mol": {"r²SCAN+rVV10": 10, "rev-vdW-DF2": 12, "PBEsol": 22}, "in_plane_intensity_km_per_mol": {"PBEsol": 500}, "bond_Å": {"r²SCAN+rVV10": 1.529, "rev-vdW-DF2": 1.542, "PBEsol": 1.537}, "force_constant_eV_per_Å2": 15.7}, {"assignment": "symmetric Ge–H stretch of GeH₃ on Ge", "at": "Ge159 Ge160", "modes": 2, "harmonic_per_cm": {"r²SCAN+rVV10": 2123, "rev-vdW-DF2": 2040, "PBEsol": 2058}, "with_anharmonicity_per_cm": 2046, "harmonic_with_D_per_cm": 1505, "normal_intensity_km_per_mol": {"r²SCAN+rVV10": 68, "rev-vdW-DF2": 63, "PBEsol": 44}, "in_plane_intensity_km_per_mol": {"PBEsol": 110}, "bond_Å": {"r²SCAN+rVV10": 1.529, "rev-vdW-DF2": 1.542, "PBEsol": 1.536}, "force_constant_eV_per_Å2": 15.7}, {"assignment": "antisymmetric deformation of GeH₃ on Ge", "at": "Ge159 Ge160", "modes": 4, "harmonic_per_cm": {"r²SCAN+rVV10": 877, "rev-vdW-DF2": 846, "PBEsol": 841}, "range_per_cm": [873, 880], "harmonic_with_D_per_cm": 623, "normal_intensity_km_per_mol": {"r²SCAN+rVV10": 3.2, "rev-vdW-DF2": 3.6, "PBEsol": 2.8}, "in_plane_intensity_km_per_mol": {"PBEsol": 250}}, {"assignment": "umbrella of GeH₃ on Ge", "at": "Ge159 Ge160", "modes": 2, "harmonic_per_cm": {"r²SCAN+rVV10": 762, "rev-vdW-DF2": 737, "PBEsol": 726}, "range_per_cm": [755, 773], "by_field_per_cm": {"normal": 773, "in_plane": 755}, "harmonic_with_D_per_cm": 547, "normal_intensity_km_per_mol": {"r²SCAN+rVV10": 180, "rev-vdW-DF2": 180, "PBEsol": 160}, "in_plane_intensity_km_per_mol": {"PBEsol": 320}}, {"assignment": "rock of GeH₃ on Ge", "at": "Ge159 Ge160", "modes": 4, "harmonic_per_cm": {"r²SCAN+rVV10": 456, "rev-vdW-DF2": 439, "PBEsol": 438}, "range_per_cm": [447, 459], "harmonic_with_D_per_cm": 335, "normal_intensity_km_per_mol": {"r²SCAN+rVV10": 0.7, "rev-vdW-DF2": 0.9, "PBEsol": 0.8}, "in_plane_intensity_km_per_mol": {"PBEsol": 34}}], "agreement": "rev-vdW-DF2's wavenumbers lie a mean 3.6% below r²SCAN+rVV10's, and it agrees on the order of 2 of 2 pairs of bands 20 to 200 cm⁻¹ apart. PBEsol's wavenumbers lie a mean 3.7% below r²SCAN+rVV10's, and it agrees on the order of 2 of 2 pairs of bands 20 to 200 cm⁻¹ apart.", "positions_Å": "Ge11 8.36 7.68 13.79; Ge12 10.86 7.69 13.79; Ge159 7.52 7.64 16.05; Ge160 11.70 7.67 16.06; H161 13.23 7.73 16.06; H162 11.16 8.88 16.83; H163 11.25 6.39 16.77; H164 7.91 8.93 16.79; H165 5.99 7.52 16.05; H166 8.11 6.45 16.80"}, "difference_spectrum": {"about": "r²SCAN+rVV10's harmonic spectrum of the moving groups alone, after the step less before, for a field along the normal, with Gaussian lines 20 cm⁻¹ wide at half height. These are its largest peaks above 950 cm⁻¹ that come from the bands given, each as the km/mol of one line of the same height. A band that only shifts makes a loss beside a gain, though one of the two can be too low or too weak to be listed. Gases aren't included. Nor are any groups that were held, whose intensities can change by as much or more, as an adsorbate screens or turns them.", "peaks": [{"per_cm": 2124, "gain": 68, "mostly": "symmetric Ge–H stretch of GeH₃ on Ge"}]}, "notes": ["No bands were calculated before the step, where the reacting site has only bare atoms."], "run_times": ["r²SCAN+rVV10 relaxation in VASP, after a rough warm-up in PBEsol (166 atoms): 4,557 s on 32 vCPUs (Intel Xeon).", "r²SCAN+rVV10 force constants and dipole derivatives by finite differences in VASP, after a rough warm-up in PBEsol, 3 runs (166 atoms): 7,734 to 18,591 s each on 32 vCPUs (AMD EPYC, Intel Xeon).", "r²SCAN+rVV10 forces in two fields along the normal in VASP, after a rough warm-up in PBEsol (166 atoms): 2,168 s on 32 vCPUs (AMD EPYC).", "rev-vdW-DF2 relaxation in VASP, after a rough warm-up in PBEsol (166 atoms): 2,657 s on 16 vCPUs (AMD EPYC).", "rev-vdW-DF2 force constants and dipole derivatives by finite differences in VASP, after a rough warm-up in PBEsol, 2 runs (166 atoms): 10,594 to 16,603 s each on 16 vCPUs (AMD EPYC).", "rev-vdW-DF2 forces in two fields along the normal in VASP, after a rough warm-up in PBEsol (166 atoms): 1,332 s on 16 vCPUs (AMD EPYC).", "PBEsol relaxation in VASP, after a rough warm-up in PBEsol (166 atoms): 779 s on 16 vCPUs (Intel Xeon).", "PBEsol force constants and dipole derivatives by finite differences in VASP, after a rough warm-up in PBEsol, 2 runs (166 atoms): 4,376 to 7,199 s each on 16 vCPUs (Intel Xeon).", "PBEsol Born charges by perturbation theory in VASP, after a rough warm-up in PBEsol (166 atoms): 5,190 s on 16 vCPUs (Intel Xeon).", "PBEsol forces in two fields along the normal in VASP, after a rough warm-up in PBEsol (166 atoms): 1,025 s on 16 vCPUs (AMD EPYC)."]}